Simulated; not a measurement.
{"material": "amorphous SiO₂/largely crystalline HfO₂ with an oxide layer of 75% Dy and 25% Nb", "family": "dipole layers between amorphous silica and largely crystalline hafnia", "design": {"dopant": "Dy", "codopant": "Nb", "share": 25}, "added_cations_1e14_per_cm2": {"Dy": 5.44, "Nb": 1.81}, "method": "Learned potentials made this structure. NEP89 quenched the two films, and PET-MAD relaxed them, and then, with every mass set to 25 u, melted the middle of the stack at 5000 K, held it at 3200 K for 4.5 ps, cooled it to 1400 K in 9 ps and then to 100 K, and relaxed it. r²SCAN in our DFT code at 500 eV (PAW, Γ point, dipole correction) then relaxed it for up to 12 steps, towards 0.12 eV/Å. Atoms tagged 0 stayed where the potentials put them, and those tagged 2 moved as one body. The undoped stacks' and crystalline oxides' values were calculated beforehand in our DFT code, with the same PAW files. A threshold shift is the vacuum step of a blank, which is the same stack with a layer of HfO₂, less this stack's. The learned potential is poor for open 4f shells, so it melted Y in place of Dy, and only the DFT relaxation tells the two apart. There Dy is trivalent, with its 4f electrons held in the core, so their levels are left out of the gap.", "check_against_measurements": "This method missed its check: for six elements, differences between mean shifts were 0.32 V off, where 0.25 was allowed and predicting no change gives 0.44. That supports a large change's direction, and not its size. The other quantities are unchecked. Measured with Dy alone, in other stacks: about −0.25 V from a 1 nm cap, of which an unknown share reached the interface (Van Elshocht et al., Journal of Vacuum Science and Technology B 27, 209, 2009). No measured shift was compared for Nb.", "limits": "There is no silicon channel, gate metal or fixed charge, and the layer was put at the interface by hand. The potentials have no explicit long-range electrostatics. PET-MAD's energies favour large dipoles more than r²SCAN's do, so it probably exaggerates differences between layers. The slab's free faces can set its gap. The melt's height is fixed by an assumed volume for each oxide, which the added thickness mostly repeats.", "note": "This is one small glass. Its step scatters from glass to glass by 0.6 to 1.2 V, depending on the layer, so only the mean of many is a prediction. A state's shares are as our DFT code divides it among the atoms, and another division would give other shares.", "caution": "Some of these results are doubtful; see the notes after them.", "zero_of_the_shifts": "The blank only adds HfO₂ to HfO₂, which should shift nothing, yet its vacuum step lies 0.26 ± 0.05 V from that of the stack with no layer, for an unknown cause. So the zero of these shifts is unsure by about that much, and those from the blank were mostly more negative than the measured ones.", "threshold_shift_of_all_cells_V": {"mean": -0.32, "standard_error": 0.066, "cells": 128, "mean_from_the_stack_with_no_layer": -0.056}, "r2SCAN": {"vacuum_step_hafnia_less_silica_eV": -1.787, "slab_gap_eV": 3.502, "highest_filled_state_shares": {"Si": 0.03, "O": 0.95, "Hf": 0.0, "Dy": 0.02, "Nb": 0.0}, "lowest_empty_state_shares": {"Si": 0.0, "O": 0.31, "Hf": 0.04, "Dy": 0.01, "Nb": 0.64}, "threshold_shift_V": 0.521, "largest_force_left_eV_per_angstrom": 0.11, "dopants": {"Dy": {"effective_coordination_number": 5.52, "oxygen_bond_angstrom": 2.272, "share_of_its_oxygens_on_Si": 0.41, "share_of_its_oxygens_on_Hf": 0.63}, "Nb": {"effective_coordination_number": 5.18, "oxygen_bond_angstrom": 1.955, "share_of_its_oxygens_on_Si": 0.09, "share_of_its_oxygens_on_Hf": 0.73}}, "Si_O_Si_bridges": 42, "oxygens_on_one_Si": 12, "O_O_bonds": 0}, "structure_from_the_learned_potentials": {"cell_angstrom": [10.5, 10.5, 29.0], "elements": "Si O Si O O O O O O Si O O Si O O O Si O O O Si O O O Si O O O O O Si O Si Si Si Si Si Si O O O O O Si Si O O O Si O O Si O Si Si O O Si O Si O O O O Si O O O O O Si O O O O Hf O O O O Hf O O Hf O Hf Hf O O O O O Hf O Hf O Hf O Hf Hf Hf O Hf O Hf O Hf O Hf O O Hf O O Hf O Hf O O O O O O Hf Hf Hf Hf O O O O Hf O O O O O O O O O Hf O O O O O O Dy O O Nb O Dy Nb O O O Dy O Dy O O Dy Dy O", "tags": "1101011001111011100000001111101011110001110010010010100110011011100100011222211212221212111121121112121222112221121122111211122112222222111122121111111111111111111111", "positions_angstrom": [[6.858, 10.352, 13.756], [2.579, 9.994, 14.555], [9.562, 9.841, 6.344], [1.393, 1.146, 11.72], [8.583, 8.67, 5.736], [9.678, 2.653, 12.636], [3.893, 7.328, 13.677], [3.155, 3.699, 7.899], [9.185, 4.072, 5.639], [1.355, 4.672, 13.544], [2.955, 0.235, 9.762], [0.804, 9.658, 16.199], [6.562, 8.538, 9.343], [2.905, 9.26, 7.632], [2.922, 8.079, 10.17], [5.779, 3.439, 9.792], [3.413, 9.249, 9.191], [1.441, 1.63, 7.335], [7.373, 2.01, 5.818], [2.531, 6.176, 7.349], [7.741, 3.559, 6.27], [5.068, 5.57, 7.629], [2.299, 7.861, 5.408], [6.284, 1.317, 8.09], [2.351, 1.552, 10.482], [1.463, 2.624, 9.605], [7.352, 9.788, 9.98], [3.64, 2.462, 10.903], [8.289, 5.893, 15.25], [8.574, 0.166, 7.361], [5.454, 7.614, 14.021], [7.752, 3.458, 7.926], [7.514, 6.852, 11.708], [6.903, 2.546, 9.017], [4.474, 3.838, 10.692], [0.962, 9.936, 14.567], [7.122, 0.737, 6.834], [2.515, 6.272, 5.731], [0.587, 4.054, 7.354], [4.55, 4.519, 12.144], [6.44, 6.994, 12.919], [3.716, 5.147, 9.837], [2.121, 0.061, 5.43], [1.067, 1.28, 5.766], [9.325, 9.178, 12.714], [4.037, 5.784, 5.254], [10.129, 0.573, 5.431], [0.254, 8.938, 13.464], [3.575, 5.255, 8.183], [0.416, 9.106, 6.856], [1.47, 5.567, 12.238], [7.108, 8.424, 6.435], [8.293, 9.617, 13.882], [5.492, 5.781, 6.068], [1.964, 9.177, 6.306], [5.051, 9.039, 9.064], [8.011, 5.346, 11.689], [1.657, 3.068, 8.071], [7.347, 8.009, 7.994], [0.568, 1.92, 12.912], [6.656, 7.301, 10.389], [6.373, 9.893, 6.275], [10.389, 4.855, 14.286], [5.713, 9.221, 14.033], [7.837, 0.436, 10.992], [0.985, 2.749, 5.057], [1.237, 5.369, 5.183], [7.828, 1.85, 10.181], [6.233, 7.219, 5.802], [6.572, 4.59, 5.742], [0.334, 4.105, 5.754], [9.263, 10.404, 11.609], [9.558, 1.613, 18.222], [2.454, 8.303, 22.123], [0.692, 3.37, 23.938], [4.203, 7.19, 22.41], [5.949, 5.783, 21.924], [0.77, 1.743, 20.241], [4.153, 1.8, 20.26], [7.708, 0.563, 23.875], [5.732, 0.568, 19.789], [4.199, 3.374, 23.936], [0.698, 0.561, 23.881], [4.197, 1.939, 22.412], [0.385, 0.911, 14.18], [0.703, 7.187, 22.416], [7.917, 2.972, 18.593], [7.695, 3.372, 23.934], [7.661, 4.404, 20.07], [9.176, 6.578, 17.942], [0.754, 6.587, 16.378], [2.585, 4.979, 14.557], [9.446, 4.522, 23.511], [9.914, 3.95, 19.191], [5.953, 5.481, 19.759], [2.442, 0.526, 21.926], [9.662, 0.363, 19.845], [4.11, 9.669, 20.254], [6.034, 0.016, 16.627], [2.445, 4.522, 23.511], [2.476, 0.329, 19.784], [5.947, 3.054, 22.116], [9.314, 5.724, 19.86], [4.196, 5.813, 23.878], [0.693, 1.936, 22.409], [4.21, 8.622, 23.938], [7.639, 8.043, 18.167], [0.699, 6.624, 20.055], [5.948, 4.523, 23.505], [7.703, 8.622, 23.936], [5.954, 8.306, 22.115], [4.3, 8.385, 18.686], [4.254, 4.47, 19.814], [9.446, 5.782, 21.93], [2.647, 5.682, 19.754], [2.943, 6.821, 18.098], [9.456, 9.775, 23.507], [9.457, 8.304, 22.123], [5.983, 6.72, 18.115], [2.077, 4.046, 18.677], [0.794, 9.697, 19.968], [0.708, 8.619, 23.943], [6.409, 3.911, 14.602], [2.918, 0.035, 16.481], [6.491, 5.04, 16.216], [7.699, 1.938, 22.405], [5.956, 9.772, 23.506], [7.702, 7.001, 20.219], [6.21, 9.283, 18.936], [5.951, 0.53, 21.924], [7.694, 5.815, 23.883], [7.703, 7.189, 22.41], [4.2, 0.563, 23.88], [2.444, 3.05, 22.126], [9.452, 0.529, 21.92], [2.44, 5.778, 21.928], [2.514, 9.356, 18.245], [6.713, 1.4, 17.976], [4.28, 6.976, 20.273], [5.613, 6.779, 15.418], [0.697, 5.811, 23.888], [2.455, 9.772, 23.512], [7.71, 1.49, 20.269], [9.446, 3.057, 22.118], [2.007, 1.435, 17.941], [6.573, 0.918, 14.927], [6.797, 0.548, 12.271], [4.425, 9.08, 16.595], [0.587, 8.255, 18.047], [8.348, 4.138, 16.959], [4.412, 4.552, 16.301], [0.663, 2.822, 18.199], [8.787, 7.846, 11.978], [4.212, 3.384, 14.375], [9.845, 5.361, 16.163], [9.127, 9.233, 18.796], [7.365, 9.096, 16.562], [1.691, 3.066, 13.352], [8.358, 4.178, 13.365], [0.362, 3.663, 16.595], [4.1, 2.962, 17.989], [6.133, 4.006, 18.118], [3.881, 1.752, 15.869], [3.317, 6.495, 15.856], [3.24, 6.573, 11.687], [4.433, 0.614, 18.08]]}, "structure_after_r2SCAN": {"cell_angstrom": [10.5, 10.5, 29.0], "elements": "Si O Si O O O O O O Si O O Si O O O Si O O O Si O O O Si O O O O O Si O Si Si Si Si Si Si O O O O O Si Si O O O Si O O Si O Si Si O O Si O Si O O O O Si O O O O O Si O O O O Hf O O O O Hf O O Hf O Hf Hf O O O O O Hf O Hf O Hf O Hf Hf Hf O Hf O Hf O Hf O Hf O O Hf O O Hf O Hf O O O O O O Hf Hf Hf Hf O O O O Hf O O O O O O O O O Hf O O O O O O Dy O O Nb O Dy Nb O O O Dy O Dy O O Dy Dy O", "tags": "1101011001111011100000001111101011110001110010010010100110011011100100011222211212221212111121121112121222112221121122111211122112222222111122121111111111111111111111", "positions_angstrom": [[6.968, 10.648, 13.562], [2.633, 10.47, 14.387], [9.562, 9.841, 6.344], [1.423, 1.269, 11.738], [8.583, 8.67, 5.736], [9.659, 2.831, 12.482], [3.925, 7.675, 13.557], [3.155, 3.699, 7.899], [9.185, 4.072, 5.639], [1.401, 4.922, 13.403], [2.983, 0.31, 9.759], [0.959, 10.033, 16.106], [6.596, 8.63, 9.313], [2.905, 9.26, 7.632], [2.999, 8.156, 10.135], [5.819, 3.427, 9.8], [3.46, 9.34, 9.165], [1.441, 1.63, 7.335], [7.373, 2.01, 5.818], [2.531, 6.176, 7.349], [7.741, 3.559, 6.27], [5.068, 5.57, 7.629], [2.299, 7.861, 5.408], [6.284, 1.317, 8.09], [2.381, 1.624, 10.489], [1.463, 2.662, 9.608], [7.479, 9.847, 9.872], [3.648, 2.557, 10.923], [8.403, 6.594, 15.211], [8.574, 0.166, 7.361], [5.477, 8.019, 13.909], [7.752, 3.458, 7.926], [7.552, 7.039, 11.706], [6.924, 2.551, 8.988], [4.525, 3.887, 10.672], [1.024, 10.268, 14.477], [7.122, 0.737, 6.834], [2.515, 6.272, 5.731], [0.587, 4.054, 7.354], [4.677, 4.62, 12.098], [6.478, 7.279, 12.902], [3.755, 5.175, 9.826], [2.121, 0.061, 5.43], [1.067, 1.28, 5.766], [9.418, 9.337, 12.642], [4.037, 5.784, 5.254], [10.129, 0.573, 5.431], [0.337, 9.176, 13.445], [3.575, 5.255, 8.183], [0.416, 9.106, 6.856], [1.548, 5.76, 12.064], [7.108, 8.424, 6.435], [8.346, 9.827, 13.748], [5.492, 5.781, 6.068], [1.964, 9.177, 6.306], [5.1, 9.173, 9.035], [7.991, 5.517, 11.694], [1.657, 3.068, 8.071], [7.347, 8.009, 7.994], [0.551, 2.137, 12.824], [6.65, 7.438, 10.404], [6.373, 9.893, 6.275], [10.422, 5.246, 14.113], [5.741, 9.613, 13.832], [7.988, 0.519, 10.838], [0.985, 2.749, 5.057], [1.237, 5.369, 5.183], [7.996, 1.913, 10.025], [6.233, 7.219, 5.802], [6.572, 4.59, 5.742], [0.334, 4.105, 5.754], [9.399, 10.507, 11.484], [9.813, 2.196, 18.009], [2.738, 8.925, 21.912], [0.975, 3.992, 23.727], [4.487, 7.812, 22.198], [6.232, 6.405, 21.713], [1.048, 2.348, 20.016], [4.436, 2.406, 20.079], [7.991, 1.185, 23.664], [6.01, 1.123, 19.592], [4.483, 3.996, 23.725], [0.981, 1.183, 23.67], [4.481, 2.561, 22.2], [0.309, 1.178, 14.117], [0.987, 7.809, 22.205], [8.171, 3.556, 18.407], [7.979, 3.995, 23.723], [7.93, 4.997, 19.881], [9.459, 7.18, 17.768], [0.979, 7.078, 16.132], [2.669, 5.248, 14.372], [9.729, 5.144, 23.3], [10.151, 4.548, 18.968], [6.228, 6.082, 19.58], [2.725, 1.148, 21.715], [9.936, 0.953, 19.633], [4.356, 10.243, 20.071], [6.186, 0.707, 16.395], [2.729, 5.144, 23.3], [2.766, 0.93, 19.569], [6.231, 3.676, 21.905], [9.568, 6.317, 19.659], [4.479, 6.436, 23.666], [0.977, 2.558, 22.198], [4.493, 9.244, 23.727], [7.895, 8.668, 17.923], [0.969, 7.217, 19.868], [6.232, 5.146, 23.294], [7.986, 9.244, 23.725], [6.237, 8.928, 21.903], [4.544, 8.983, 18.47], [4.516, 5.069, 19.651], [9.73, 6.404, 21.719], [2.91, 6.271, 19.564], [3.153, 7.412, 17.907], [9.74, 10.397, 23.296], [9.74, 8.926, 21.912], [6.313, 7.246, 17.891], [2.337, 4.629, 18.508], [1.071, 10.298, 19.771], [0.992, 9.241, 23.732], [6.562, 4.407, 14.573], [3.106, 0.531, 16.265], [6.621, 5.635, 16.132], [7.982, 2.56, 22.194], [6.24, 10.394, 23.295], [7.964, 7.591, 20.021], [6.465, 9.816, 18.81], [6.234, 1.152, 21.713], [7.978, 6.437, 23.672], [7.987, 7.811, 22.199], [4.484, 1.185, 23.668], [2.728, 3.672, 21.915], [9.735, 1.151, 21.708], [2.723, 6.4, 21.717], [2.766, 9.944, 18.058], [6.944, 1.999, 17.78], [4.557, 7.572, 20.051], [5.616, 7.283, 15.35], [0.981, 6.433, 23.677], [2.738, 10.394, 23.3], [7.995, 2.086, 20.059], [9.729, 3.679, 21.907], [2.269, 2.031, 17.673], [6.785, 1.364, 14.605], [6.91, 0.724, 12.048], [4.67, 9.721, 16.425], [0.858, 8.775, 17.951], [8.548, 4.686, 16.737], [4.533, 5.022, 16.191], [0.909, 3.408, 17.986], [8.871, 7.979, 11.95], [4.456, 3.803, 14.272], [9.978, 5.953, 15.959], [9.383, 9.815, 18.618], [7.515, 9.754, 16.382], [1.618, 3.312, 13.27], [8.446, 4.351, 13.321], [0.59, 4.255, 16.414], [4.335, 3.536, 17.926], [6.361, 4.572, 17.979], [4.286, 2.084, 15.661], [3.309, 6.834, 15.674], [3.371, 6.702, 11.621], [4.654, 1.198, 17.98]]}, "notes_on_the_results": {"known_limit": "Where our DFT code holds a lanthanide's 4f shell in the core, it uses pslibrary's PAW files with an added f projector. That projector was set by agreement with VASP, so a repeat in VASP isn't wholly independent. "}, "run_times": ["melt and quench of 2 cells with the learned potential PET-MAD, 64 runs (166 atoms): 2,020 to 5,031 s each on 4 vCPUs (AMD EPYC, Intel Xeon).", "r²SCAN relaxation in our DFT code, 128 runs (166 atoms): 117 to 952 s each on 16 vCPUs (AMD EPYC, Intel Xeon).", "HSE06 single point in our DFT code, 4 runs (166 atoms): 514 to 1,185 s each on 16 vCPUs (AMD EPYC, Intel Xeon)."]}